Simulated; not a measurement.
{"material": "amorphous Sn₇₁Zn₂₂Ga₇ oxide", "nominal_atomic_percent": {"Ga": 2.55, "O": 63.57, "Sn": 25.87, "Zn": 8.01}, "how_its_cells_were_made": "The learned potential PET-MAD-S 1.6 cooled 6 melts of about 99 atoms (starting temperature 3400 to 3600 K) at 75 to 80 K/ps, with its pressure corrected to DFT's, to 45% of their starting temperature, and then to 300 K in a few ps. VASP, in r²SCAN+rVV10 without spin, then relaxed each glass's atoms and volume at 0 K. Springs kept the hot anions from pairing. So fast a quench leaves more disorder than a real glass has, and the composition may really crystallise or unmix.", "cell": "Number 1 of 6. One cell's values scatter about the glass's.", "atoms_in_the_cell": {"Ga": 2, "O": 63, "Sn": 26, "Zn": 8}, "structure": {"method": "A learned potential's quench, last relaxed in r²SCAN+rVV10 by our DFT code.", "cubic_cell_side_angstrom": 10.789, "positions_angstrom": {"Ga": [[2.11, 1.41, 6.2], [10.21, 9.7, 10.42]], "O": [[8.82, 3.71, 4.97], [3.29, 1.93, 7.65], [1.2, 10.67, 6.74], [6.54, 4.82, 8.21], [10.05, 7.9, 10.06], [0.89, 5.45, 5.23], [9.0, 4.84, 1.66], [3.61, 9.27, 3.59], [4.89, 1.16, 3.48], [0.43, 9.84, 1.24], [0.36, 9.7, 4.21], [6.51, 4.92, 0.35], [8.11, 8.14, 1.33], [9.79, 1.21, 4.64], [4.03, 6.51, 4.28], [2.69, 8.05, 6.28], [9.46, 7.07, 3.26], [6.86, 0.35, 5.3], [2.06, 7.44, 9.14], [1.04, 10.0, 9.5], [6.27, 0.12, 8.19], [7.56, 2.23, 2.65], [6.44, 9.14, 3.22], [3.52, 0.84, 10.21], [10.1, 1.83, 1.6], [0.37, 5.86, 0.72], [7.11, 2.31, 10.71], [8.59, 3.37, 7.83], [9.06, 5.99, 6.56], [8.63, 9.02, 5.34], [4.86, 6.92, 8.13], [5.61, 8.93, 6.02], [4.04, 2.78, 1.44], [3.53, 9.49, 8.54], [8.98, 0.11, 7.29], [3.22, 3.78, 4.18], [1.68, 1.54, 4.38], [4.55, 3.4, 9.84], [8.94, 10.5, 2.61], [9.62, 3.51, 10.19], [0.69, 3.85, 2.99], [1.69, 7.34, 3.18], [3.96, 5.09, 6.42], [6.32, 5.97, 5.57], [1.69, 3.79, 0.15], [6.32, 3.23, 5.5], [0.83, 2.96, 6.54], [0.87, 1.93, 9.13], [8.77, 10.71, 10.38], [3.79, 0.22, 5.87], [10.7, 8.35, 7.12], [3.1, 5.59, 1.94], [0.11, 5.41, 8.52], [8.39, 6.02, 9.72], [1.98, 0.9, 1.92], [7.87, 8.12, 7.97], [3.32, 8.82, 0.68], [6.26, 0.07, 1.01], [3.71, 5.93, 10.34], [2.46, 4.43, 8.48], [5.88, 8.4, 10.03], [5.65, 4.59, 2.81], [5.28, 7.23, 1.59]], "Sn": [[10.67, 3.74, 1.14], [8.15, 1.0, 1.1], [7.66, 3.98, 9.73], [5.15, 10.27, 4.46], [10.52, 3.3, 8.32], [9.58, 7.04, 8.22], [6.25, 8.9, 1.13], [3.99, 7.85, 9.74], [9.29, 6.63, 0.77], [7.37, 9.78, 6.93], [10.19, 10.27, 5.91], [7.79, 1.97, 4.59], [4.62, 4.66, 0.94], [4.43, 0.29, 7.76], [0.12, 0.4, 2.85], [8.42, 8.73, 3.38], [2.69, 2.63, 9.53], [1.65, 5.63, 9.94], [2.17, 10.42, 0.34], [1.93, 5.34, 3.53], [3.2, 2.03, 3.09], [4.56, 7.17, 6.16], [1.68, 8.97, 7.83], [3.59, 7.58, 2.49], [7.62, 4.6, 6.44], [5.02, 4.63, 4.67]], "Zn": [[4.54, 4.79, 8.35], [5.24, 1.64, 0.29], [9.97, 6.33, 4.91], [1.96, 8.7, 4.6], [7.33, 4.12, 2.12], [2.01, 4.71, 6.62], [10.73, 3.12, 4.76], [6.71, 6.93, 8.96]]}}, "density": {"method": "The volume that VASP's r²SCAN+rVV10 gave after the learned potential's quench.", "known_error": "It was 4% from the measured density (root mean square) in 45 oxide glasses and dense films.", "g_per_cm3": 6.29}, "thermal_conductivity": {"method": "Calculated by the harmonic theory of Allen and Feldman, in r²SCAN+rVV10 without spin, by our plane-wave PAW DFT code. That relaxed the cell's atoms again at its volume, to 0.003 eV/Å, and found its force constants by perturbation theory, at 500 eV and Γ. They were interpolated to 4×4×4 wavevectors, with the long-ranged forces of the Born charges. A mode's diffusivity sums its couplings to the others by the heat flux, and we gave that sum's delta function a Gaussian's standard deviation of 1.1 meV, which is four spacings of the lower half of the modes. The modes have Bose–Einstein statistics, and the structure is frozen at every temperature. Anharmonicity, the long free paths of sound waves, any electrons' heat and a film's interfaces are left out.", "known_error": "It usually reads low, and it failed its check on films. For about 55 bulk oxide glasses at room temperature, it gave a median 0.8 of the measured value, and 0.65 to 1.1 for eight in ten. About a quarter of those were measured as diffusivities, which we multiplied by our own heat capacities. For 19 oxide and nitride films the median was 0.8 too, but that range was 0.5 to 1.6, and it predicted the changes between one laboratory's films no better than assuming none. In–Zn and In–Ga–Zn oxides read 0.45 to 0.75, and no oxide of Hf or Zr could be checked. Other temperatures are nearly unchecked, and the cold values can be much lower still, as Si₃N₄'s was at 100 K.", "at_300_k_w_per_m_k": 0.786, "along_x_y_and_z_at_300_k_w_per_m_k": [0.825, 0.738, 0.795], "by_temperature_w_per_m_k": {"100 K": 0.426, "150 K": 0.567, "200 K": 0.666, "250 K": 0.736, "300 K": 0.786, "400 K": 0.847, "500 K": 0.88, "600 K": 0.901}}, "dielectric_response": {"method": "Perturbation theory in r²SCAN+rVV10 by our DFT code, on a shifted 2×2×2 mesh, with the ions' part from the harmonic modes at Γ. One soft mode can dominate that part in a cell.", "known_error": "These weren't themselves checked against measurements. In 356 oxide cells both constants were a median 2% above those of a method in VASP, whose static constant erred by about 25% against measured oxides. That one was 1.6 to 1.8 times too high for five of nine films with much La or Zr, and only 0.4 to 0.6 of the four highest measured constants, those of Nb₂O₅, SrTa₂O₆, LaLuO₃ and a bismuth borate.", "electronic_dielectric_constant": 4.14, "static_dielectric_constant": 13.6, "mean_born_charges_e": {"Ga": 3.02, "O": -2.05, "Sn": 4.04, "Zn": 2.24}}, "run_times": ["r²SCAN+rVV10 relaxation, perturbation theory with a field and Allen–Feldman sums in our DFT code (99 atoms): 739 s on 16 vCPUs (Intel Xeon)."]}